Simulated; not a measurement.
{"formula": "Pd2SnSb", "space_group": "P-6m2", "property": "relaxed structure and formation energy", "method": {"name": "r²SCAN", "program": "dft", "known_error": "On compounds other than oxides and halides in our tests, it missed measured formation enthalpies by 0.06 eV per atom and volumes by 1.6% on average. Its competing phases and elements may have used one too. Put on one zero, their energies agreed within 0.13 meV per atom in nine of ten, but about one magnetic run in fifty ended in another state."}, "notes": ["A learned potential took the relaxation's first steps, and DFT finished it. No distortion of lower symmetry was looked for, except any that an order of spins or orbitals brings, so the crystal may be unstable against one.", "The values with spin–orbit coupling rest on a further run, with no atom moved. All the others leave it out.", "The hull is built from a list of measured and predicted phases of these elements, in the same method. Most of those were relaxed by a learned potential and then loosely by DFT, which in a few left the potential's cell as it was.", "In our tests the cohesive energies of 22 transition metals missed by 0.4 eV per atom on average, and a compound carries its elements' errors in proportion.", "The states at the Fermi level are averaged over about 0.1 eV.", "r²SCAN puts grey tin, the reference for Sn, about 0.1 eV per atom too far below white tin, the metal (against the real difference in Mehl et al., arXiv:2010.07168). So a metal's formation energy can be about 0.1 eV too high for each Sn atom, as our fit to measured intermetallics also finds, with a wide scatter. That changes its energy above the hull only where elemental Sn is a competing phase."], "values": {"formation_energy_eV_per_atom": -0.472, "energy_above_hull_meV_per_atom": 0, "cohesive_energy_eV_per_atom": 3.97, "band_gap_eV": 0.0, "states_at_fermi_level_per_eV_per_atom": 0.35, "unenhanced_sommerfeld_coefficient_mJ_per_K2_per_mol_of_atoms": 0.83, "density_g_per_cm3": 9.27, "volume_Å3_per_atom": 20.3, "magnetic_order": "none", "formation_energy_with_spin_orbit_eV_per_atom": -0.465, "band_gap_with_spin_orbit_eV": 0.0, "states_at_fermi_level_with_spin_orbit_per_eV_per_atom": 0.36, "dimensions_of_bonding": 3, "is_polar": false, "nearest_neighbours_Å": {"Pd–Sb": 2.74, "Pd–Sn": 2.74}, "neighbours": {"Pd": "3 Sn at 2.74 Å, 3 Sb at 2.74 Å and 2 Pd at 2.84 Å", "Sn": "6 Pd at 2.74 Å [distorted trigonal prism]", "Sb": "6 Pd at 2.74 Å [distorted trigonal prism]"}, "shortest_distances_of_other_pairs_Å": {"Sn–Sb": 3.68}, "lowest_mixture_of_other_formulas": [{"formula": "PdSb", "space_group": "P6_3/mmc", "share_of_atoms": 0.5, "formation_energy_eV_per_atom": -0.429, "structure_is_from": "the Materials Project"}, {"formula": "PdSn", "space_group": "Pnma", "share_of_atoms": 0.5, "formation_energy_eV_per_atom": -0.503, "structure_is_from": "the Materials Project"}], "energy_above_that_mixture_meV_per_atom": -6}, "structure": {"cell": {"a": 4.063, "c": 5.679}, "sites": [["Pd", "2g", 0, 0, 0.25], ["Sn", "1c", "1/3", "2/3", 0], ["Sb", "1f", "2/3", "1/3", 0.5]], "relaxed_in": "r²SCAN", "before_relaxation": {"source": "a calculated one, made by putting other elements into a structure from the Materials Project or the Crystallography Open Database and relaxing it with the learned potential PET-OMat", "space_group": "P-6m2", "cell": {"a": 4.136, "c": 5.633}, "sites": [["Pd", "2g", 0, 0, 0.2504], ["Sn", "1c", "1/3", "2/3", 0], ["Sb", "1f", "2/3", "1/3", 0.5]]}}, "notes_on_the_results": {"notes": ["The formation energy is relative to fcc Pd (ferromagnetic in r²SCAN, unlike the real metal; the moments lower it by about 10 meV per atom), grey Sn and rhombohedral Sb.", "Another structure of this formula, one from Alexandria in space group Pbcm, lies 4 meV per atom above the crystal, which counts as a tie, and has nearly the same volume.", "The relaxed crystal is itself among the listed phases, one built by analogy with a form of Pt₂SnSb.", "No lower state came from starting with parallel spins."]}, "run_times": {"relaxation_and_ground_state": ["The learned potential PET-MAD, first guess at the structure, which DFT may not use (4 atoms): 11 s on 4 vCPUs (Intel Xeon).", "r²SCAN single point, 4 runs (4 atoms): from 10 s (486 k-points, light settings) to 15 s (486 k-points, spin-polarised, light settings) on 4 vCPUs (AMD EPYC), summing to 47 s.", "r²SCAN relaxation (4 atoms, 567 k-points, 5 steps): 17 s on 4 vCPUs (AMD EPYC).", "r²SCAN relaxation (4 atoms, 3,072 k-points, 5 steps): 15 s on 16 vCPUs (AMD EPYC).", "r²SCAN single point with band energies (4 atoms, 700 k-points, bands at 218 k-points): 17 s on 4 vCPUs (AMD EPYC).", "r²SCAN single point with density of states (4 atoms, 1,960 k-points): 20 s on 4 vCPUs (AMD EPYC).", "r²SCAN+SOC single point with density of states (4 atoms, 1,960 k-points): 18 s on 16 vCPUs (AMD EPYC).", "Together these used 16 vCPU-minutes."]}}